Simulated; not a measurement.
{"formula": "Ba3Pd4Bi4", "space_group": "Pmmm", "property": "electric field gradients and quadrupole couplings", "method": {"name": "r²SCAN+rVV10", "program": "our DFT code", "known_error": "In our tests on 74 crystals, 83 quadrupole couplings of various elements lay typically 10% from the measured ones, and within 25% four times in five, though small ones can be far off."}, "notes": ["The gradients are for atoms at rest. Vzz is the tensor's principal value of largest size. A coupling is the size of eQVzz/h, for the isotope's tabulated quadrupole moment Q (Stone, IAEA, INDC(NDS)-0833, 2021, and for Bi arXiv:2503.19488). A site's number counts its element's sites in the structure's order. The gradients are calculated with harder PAW data than usual, which can change the gradients at elements other than Bi by about a tenth.", "Spin–orbit coupling is left out, which can move the gradients at and beside Bi. In our tests it moved some heavy elements' by next to nothing, and Bi's in Bi₂Se₃ by over half."], "caution": "Some of these results are doubtful; see the notes after them.", "values": {"sites": {"Ba1": {"Vzz_1e21_V_per_m2": 2.18, "asymmetry": 0.09, "isotope": "137Ba", "quadrupole_coupling_size_MHz": 12.4, "highest_NQR_line_MHz": 6.21}, "Ba2": {"Vzz_1e21_V_per_m2": 2.63, "asymmetry": 0.6, "isotope": "137Ba", "quadrupole_coupling_size_MHz": 15.0, "highest_NQR_line_MHz": 7.93}, "Pd1": {"Vzz_1e21_V_per_m2": 3.05, "asymmetry": 0.51, "isotope": "105Pd", "quadrupole_coupling_size_MHz": 48.7, "highest_NQR_line_MHz": 14.0}, "Pd2": {"Vzz_1e21_V_per_m2": 4.02, "asymmetry": 0.1, "isotope": "105Pd", "quadrupole_coupling_size_MHz": 64.1, "highest_NQR_line_MHz": 19.2}, "Pd3": {"Vzz_1e21_V_per_m2": -7.08, "asymmetry": 1.0, "isotope": "105Pd", "quadrupole_coupling_size_MHz": 113, "highest_NQR_line_MHz": 29.9}, "Bi1": {"Vzz_1e21_V_per_m2": 30.7, "asymmetry": 0.41, "Vzz_axis": "along c (towards a neighbouring Pd)", "isotope": "209Bi", "quadrupole_coupling_size_MHz": 313, "highest_NQR_line_MHz": 51.4}, "Bi2": {"Vzz_1e21_V_per_m2": 70.8, "asymmetry": 0.15, "Vzz_axis": "along c", "isotope": "209Bi", "quadrupole_coupling_size_MHz": 723, "highest_NQR_line_MHz": 120}}}, "structure": {"cell": {"a": 4.725, "b": 4.845, "c": 13.869}, "sites": [["Ba", "1a", 0, 0, 0], ["Ba", "2r", 0, 0.5, 0.3079], ["Pd", "1c", 0, 0, 0.5], ["Pd", "1h", 0.5, 0.5, 0.5], ["Pd", "2s", 0.5, 0, 0.1908], ["Bi", "2s", 0.5, 0, 0.3875], ["Bi", "2t", 0.5, 0.5, 0.1106]], "relaxed_in": "r²SCAN+rVV10", "starting_structure": "a calculated one from the Open Quantum Materials Database"}, "ground_state": {"method": "r²SCAN+rVV10", "program": "our DFT code", "energy_above_hull_meV_per_atom": 32, "magnetic_order": "none"}, "notes_on_the_results": {"notes": ["By Löwdin's projections, Bi1's p orbital along the axis of Vzz holds 1.03 electrons, and the two across it 1.20 each on average; Bi2's p orbital along the axis of Vzz holds 0.96 electrons, and the two across it 1.30 each on average. These counts move charge from anions to cations, so they compare only between sites with like neighbours, and to about 0.03 electron. In our tests such counts followed large changes of a gradient, but not always those of about 10%.", "The gradient at Pd1, Pd2 and Pd3 is what is left of large parts that cancel. In our repeats of gradients over 0.3 × 10²¹ V/m² that passed our other checks, our DFT code's and VASP's sizes differed by over a quarter at 3 of 36 sites of Pd and 12 of 55 of Pt.", "At Ba1, Ba2, Pd1, Pd2 and Pd3, a coarser mesh of k-points may change the gradient by up to a quarter, or by 0.04 × 10²¹ V/m² where it is small.", "Where the asymmetry is near 1, Vzz's sign and axis say little.", "The remaining notes are on the crystal's structure and ground state.", "Another structure of this formula, one from Alexandria in space group Immm, lies 19 meV per atom below the crystal."]}, "run_times": {"this_property": ["Our DFT code, r²SCAN+rVV10 single point with electric field gradients, 2 runs (11 atoms, 800 eV cutoff): 62 s (270 k-points) and 2.2 min (616 k-points) on 16 vCPUs (Intel Xeon).", "Our DFT code, r²SCAN+rVV10 single point (11 atoms, 270 k-points): 39 s on 16 vCPUs (Intel Xeon).", "Together these used 62 vCPU-minutes."]}}